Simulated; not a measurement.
{"formula": "Mg3ZnO4", "space_group": "Pmmm", "property": "point defect", "of": {"defect": "N on O's site", "site": ["O", "2s", 0.5, 0, 0.2447]}, "method": {"name": "r²SCAN supercell at one k-point, searched from several starting structures in PBEsol, relaxed in VASP, given its energies by single points in our DFT code, corrected for its size, and set against HSE06's band edges", "program": "VASP 6.6.1 for the supercells' structures, with our DFT code for their energies, our DFT code for the band edges and the permittivity, and pydefect 0.10.1 for the correction", "known_error": "Twenty-four acceptors' levels were 0.26 eV from measured ones on average, and mostly too deep; formation energies were 0.5 eV off for Schottky and Frenkel pairs, nearly all in halides, and a like calculation of neutral oxygen vacancies was 0.8 eV off. All those tests but the oxygen vacancies' had VASP's energies for the supercells, and not our DFT code's. The cells weren't relaxed again in our DFT code, which would usually change the energies only slightly. A capture's relaxation and emission peak are more sensitive to that."}, "notes": ["N₂ and O₂ are taken as no richer than at 1000 K and 1 bar, and all else is at 0 K.", "Each charge's spin was chosen at a k-point that splits degenerate levels, and in PBEsol unless another came close there, so a higher one may be the true one. Only the nearest neighbours are listed, so longer bonds may be left out. HSE06 often makes so wide a gap too narrow, by a few tenths of an eV or, in the widest, by over 2 eV, so levels may lie further from one edge or both than is given, and one just inside the true gap may be missed. The edges' error also passes into the formation energies of charged states, and of those with a shallow or localised carrier.", "The remaining notes are on the crystal's structure and ground state.", "The gap in r²SCAN is typically 20 to 30% too narrow, by our tests."], "caution": "Some of these results are doubtful; see the notes after them.", "values": {"host_band_gap_eV": 4.88, "stable_charges": null, "transition_levels": [{"charges": "+1/0", "above_valence_band_eV": null, "below_conduction_band_eV": null}, {"charges": "0/-1", "above_valence_band_eV": 1.84, "below_conduction_band_eV": 3.04}], "formation_energy_with_fermi_level_at_valence_band_top_eV": {"+1": null, "0": 3.31, "-1": 5.16}, "formation_energy_with_fermi_level_in_mid_gap_eV": 2.72, "growth_for_these_energies": {"favours_the_defect": "most", "chemical_potentials_from_elements_at_0_K_eV": {"N": -1.03, "O": -3.27}, "in_equilibrium_with": ["the phases into which the crystal would decompose, in its place", "N₂ gas at 1000 K and 1 bar", "elemental Zn", "solid ZnO from the Materials Project"]}, "unpaired_electrons": {"+1": null, "0": 1, "-1": 0}, "capture_of_a_carrier": {"charge_before": 0, "captures": "electron", "zero_phonon_line_eV": 3.04, "relaxation_energy_eV": null, "mean_phonon_energy_meV": null, "huang_rhys_factor": null, "classical_barrier_to_nonradiative_capture_eV": null, "emission_peak_if_radiative_eV": null, "emission_width_at_300_K_eV": null}}, "structure": {"cell": {"a": 2.988, "b": 4.219, "c": 5.968}, "sites": [["Mg", "1a", 0, 0, 0], ["Mg", "2t", 0.5, 0.5, 0.2501], ["Zn", "1c", 0, 0, 0.5], ["O", "1e", 0, 0.5, 0], ["O", "1g", 0, 0.5, 0.5], ["O", "2s", 0.5, 0, 0.2447]], "relaxed_in": "r²SCAN", "starting_structure": "a calculated one from the Alexandria database"}, "ground_state": {"method": "r²SCAN", "program": "our DFT code", "energy_above_hull_meV_per_atom": 23, "magnetic_order": "none"}, "notes_on_the_results": {"notes": ["Charges from +1 to −1 were calculated, in a supercell of 96 atoms whose images lie 10.3 Å apart. There, at one mean-value k-point, away from Γ, VASP relaxed eleven defect structures with PBEsol, and then, with r²SCAN, the best at each charge that the defect held. A relaxation stops, often at its first step in the second functional, once it is predicted to gain under 4 meV more in the first or 8 meV in the second, and that gain is counted. One that runs out of steps may have up to 50 meV left. The size correction (after Kumagai and Oba) uses a static permittivity of 11.9 to 13.0 by axis. Of three sites it is on the one that is lowest at a charge of −1, by 0.00 and 0.65 eV in PBEsol. Its other charges were started only there, and on another site its levels may differ.", "Aligned by the mean electrostatic potential, HSE06's valence-band top lies 0.97 eV below r²SCAN's, and its conduction-band bottom 0.17 eV above r²SCAN's, whose gap is 3.74 eV with the supercell's settings. Unless it is said below, a deep level stays put while those edges move, so its depth changes by that edge's shift.", "The formation energies and levels are from single points in our DFT code with r²SCAN, at the same k-point, on the structures that VASP relaxed: the perfect cell's and the defect's at charges of +1, 0 and −1. The elements' energies are our DFT code's too, as the chemical potentials are. The structures, the spins, the orbitals that decide which states count and the relaxation that follows a capture are VASP's. So are r²SCAN's own gap and band edges above.", "At a charge of −1, it has 2 Zn at 2.00 Å and 4 Mg at 2.09 Å, where O had 4 Mg at 2.10 Å and 2 Zn at 2.13 Å. At a charge of 0, with one unpaired electron and 54% of the atoms' spin on one N, it has 2 Zn at 2.07 Å and 4 Mg at 2.14 to 2.18 Å, where O had 4 Mg at 2.10 Å and 2 Zn at 2.13 Å. At a charge of +1, with two unpaired electrons and 45% of the atoms' spin on one N, it has 2 Zn at 2.08 Å and 4 Mg at 2.17 to 2.25 Å, where O had 4 Mg at 2.10 Å and 2 Zn at 2.13 Å.", "These energies put the crystal 23 meV per atom above its competing phases of other formulas, which is within the functional's error, so it is taken as level with them, which narrows the chemical potentials' range or fixes them.", "At a charge of 0 the defect can capture an electron from the conduction-band bottom, which frees 3.04 eV. The energy that the atoms then give to phonons is too sensitive to the small forces that were left on the initial structure, so it isn't given, and nor is what follows from it. Any error in HSE06's gap passes into these energies.", "This method gives each carrier all of its band edge's move from r²SCAN to HSE06, or none of it, though a carrier may really take a part. Carriers that several atoms near the defect share are given none, which may leave the calculated state too low at a charge of +1 and 0. So the energy at a charge of +1 turns on that, and isn't settled. That leaves the list of stable charges and the level (+1/0) unsettled.", "Another form of this crystal is 1 meV per atom lower, so this one may be unstable to a distortion that this supercell can't hold.", "With two or more holes, this defect may have a lower structure than the search found, since the atoms around it can then bond or move in more ways than were tried. So the values that this is likeliest to change aren't given, and the others are for the structures that were found."]}, "run_times": {"this_property": ["Our DFT code, r²SCAN single point (8 atoms, 120 k-points): 6 s on 4 vCPUs (AMD EPYC).", "Our DFT code, HSE06 single point with band energies (8 atoms, 108 k-points, bands at 4 k-points): 30 s on 16 vCPUs (AMD EPYC).", "Our DFT code, r²SCAN single point with band energies (8 atoms, 256 k-points, bands at 4 k-points): 6 s on 4 vCPUs (AMD EPYC).", "Our DFT code, r²SCAN DFPT Γ-point phonons, permittivity and Born charges with their ground state (8 atoms, 120 k-points, further k-points of its own for the field's response): 13 s on 16 vCPUs (AMD EPYC).", "pydefect, finite-size charge corrections, 13 runs: 2 to 3 s each on 4 vCPUs, summing to 29 s.", "Our DFT code, r²SCAN single point, 4 runs (96 atoms, 1 k-point): from 47 s (charged cell) to 1.9 min (spin-polarised, charged cell) on 4 vCPUs (Intel Xeon), summing to 5.2 min.", "Its runs, timed or not, include those on the perfect crystal, and any on an element, but not those behind its hull of competing phases."]}}